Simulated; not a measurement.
{"formula": "SrCu2GeS4", "space_group": "C2", "property": "band gap under pressure", "method": {"name": "r²SCAN, from cells of slightly less and more volume with the shape and atoms relaxed, at 0 K", "program": "dft", "known_error": "In our tests of r²SCAN on nine mostly stiff crystals without moments, the gap's dE/d ln V was on average 1.0 eV from the measured one and its dE/dP 7 meV per GPa, though a soft crystal's error per GPa can be many times that."}, "notes": ["The remaining notes are on the crystal's structure and ground state.", "r²SCAN puts Cu's and Ag's filled d levels too high, so such a compound's gap is typically 0.6 to 1.1 eV too narrow, and can close."], "values": {"gap_slope_with_pressure_meV_per_GPa": -55.4, "gap_slope_with_log_volume_eV": 2.3, "least_direct_gap_slope_with_log_volume_eV": 2.3, "hydrostatic_bulk_modulus_GPa": 41.5}, "structure": {"cell": {"a": 10.274, "b": 6.196, "c": 7.14, "beta": 131.76}, "sites": [["Sr", "2a", 0, 0, 0], ["Cu", "4c", 0.1915, 0.9521, 0.6235], ["Ge", "2b", 0, 0.5046, 0.5], ["S", "4c", 0.1649, 0.7196, 0.8349], ["S", "4c", 0.1693, 0.2846, 0.4922]], "relaxed_in": "r²SCAN", "starting_structure": "a calculated one from the Alexandria database"}, "ground_state": {"method": "r²SCAN", "program": "dft", "energy_above_hull_meV_per_atom": 38, "band_gap_eV": 1.19, "magnetic_order": "none"}, "notes_on_the_results": {"notes": ["With 2% less and more volume (steps of 0.02 in ln V), and the shape and atoms relaxed, the pressure changes by +0.87 and −0.79 GPa, which is a bulk modulus of 41.5 GPa. Each 1% of volume changes a by 0.29%, b by 0.11% and c by 0.49%, and the angles too.", "The r²SCAN gap changes by −50 meV when squeezed and by +42 meV when stretched, so dE/d ln V is 2.30 eV and dE/dP is −55.4 meV per GPa.", "The gap stays direct, so the least direct gap has nearly the same slope.", "The remaining notes are on the crystal's structure and ground state.", "The crystal lies 38 meV per atom above another structure of this formula, one from the Materials Project in space group P3_221."]}, "run_times": {"this_property": ["r²SCAN relaxation in a fixed cell, 7 runs (8 atoms, 240 k-points): from 8 s (1 step) to 22 s (5 steps) on 16 vCPUs (AMD EPYC), summing to 1.8 min.", "r²SCAN single point with band energies, 3 runs (8 atoms, 60 k-points, bands at 63 k-points): 18 s each on 4 vCPUs (AMD EPYC), summing to 54 s.", "Together these used 32 vCPU-minutes."]}}